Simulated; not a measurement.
{"formula": "Rb4Ce3PuS8", "space_group": "R-3m", "property": "Bader charges", "method": {"name": "r²SCAN+rVV10, with Bader's analysis of the density", "program": "our DFT code", "known_error": "In our tests on over 100 crystals, our DFT code's and VASP's mean charges of an element differed by 0.01 e in the median, and by about 0.3 e at most, in perchlorates, where our DFT code's match a calculation with all the electrons."}, "notes": ["A Bader charge is not an oxidation state: in a salt it's usually smaller, and in an alloy it also counts how the atoms share the space.", "Our own script averages the atoms' charges, and gives any maximum of the density on a bond between two like atoms of a non-metal or metalloid to those atoms.", "The values leave out spin–orbit coupling.", "The remaining notes are on the crystal's structure and ground state.", "r²SCAN leaves the 4f electron of trivalent Ce at the Fermi level, which can make an insulator a metal. A partly filled 4f shell has several states in r²SCAN, and a calculation can end in one that is up to 0.1 eV per atom above the lowest.", "A partly filled 5f shell has several states in r²SCAN, and a calculation can end in one that is up to 0.1 eV per atom above the lowest, with another gap and another ranking of the magnetic orders.", "r²SCAN puts the filled 5f levels of plutonium too high and the empty ones too low, so the real gap may be much wider than r²SCAN's.", "r²SCAN+rVV10 can choose the wrong magnetic order, or give one to a crystal that really has none."], "caution": "The crystal's structure or ground state is in some doubt; see the notes after the results.", "structure": {"cell": {"a": 8.447, "c": 22.766}, "sites": [["Rb", "3a", 0, 0, 0], ["Rb", "9e", 0.5, 0, 0], ["Ce", "9d", 0.5, 0, 0.5], ["Pu", "3b", 0, 0, 0.5], ["S", "6c", 0, 0, 0.2333], ["S", "18h", 0.1646, 0.8354, 0.5659]], "relaxed_in": "r²SCAN+rVV10", "starting_structure": "a calculated one from the Alexandria database"}, "values": {"mean_charges_e": {"Rb": 0.8, "Ce": 1.88, "Pu": 1.84, "S": -1.34}, "mean_basin_volumes_Å3": {"Rb": 28.1, "Ce": 20.7, "Pu": 21.1, "S": 34.1}}, "ground_state": {"method": "r²SCAN+rVV10", "program": "our DFT code", "energy_above_hull_meV_per_atom": 0, "magnetic_order": "ferromagnetic", "kind_of_order_is_decided_in_this_method": false}, "notes_on_the_results": {"notes": ["The remaining notes are on the crystal's structure and ground state.", "The ground state's moments on plutonium are the spins alone, without the orbital moments that spin–orbit coupling brings. The real moments on plutonium, and their order, may be quite different, or they may vanish.", "The magnetic order is undecided, since the lowest states are too close to rank with confidence.", "A distortion to a lower symmetry strains the crystal by up to 0.2%, which is averaged out in the structure that is given."]}, "run_times": {"this_property": ["Our DFT code, r²SCAN+rVV10 single point with Bader charges (16 atoms, 84 k-points, spin-polarised): 7.2 min on 16 vCPUs (AMD EPYC)."]}}